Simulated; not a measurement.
{"formula": "Zr5Au3", "space_group": "P4/mmm", "property": "Bader charges", "method": {"name": "r²SCAN, with Bader's analysis of the density", "program": "our DFT code", "known_error": "In our tests on over 100 crystals, our DFT code's and VASP's mean charges of an element differed by 0.01 e in the median, and by about 0.3 e at most, in perchlorates, where our DFT code's match a calculation with all the electrons."}, "notes": ["Sites are numbered by element in the order of the structure's list, and are given only where an element's atoms differ by 0.05 e or more.", "A Bader charge is not an oxidation state: in a salt it's usually smaller, and in an alloy it also counts how the atoms share the space.", "Our own script averages the atoms' charges, and gives any maximum of the density on a bond between two like atoms of a non-metal or metalloid to those atoms.", "Electrons between the atoms, as in an electride, count as an atom's unless the density has a maximum there.", "The values leave out spin–orbit coupling.", "The remaining notes are on the crystal's structure and ground state.", "r²SCAN can give a metal moments that are too large, or that the real one lacks, and can choose the wrong order."], "caution": "Some of these results are doubtful; see the notes after them.", "values": {"mean_charges_e": {"Zr": null, "Au": -1.56}, "charges_of_unlike_sites_e": {"Au1": -1.52, "Au2": -1.57}, "mean_basin_volumes_Å3": {"Zr": 17.3, "Au": 25.7}, "electrons_outside_the_atoms_per_formula_unit": null}, "structure": {"cell": {"a": 3.314, "c": 15.17}, "sites": [["Zr", "1a", 0, 0, 0], ["Zr", "2g", 0, 0, 0.241], ["Zr", "2h", 0.5, 0.5, 0.3778], ["Au", "1b", 0, 0, 0.5], ["Au", "2h", 0.5, 0.5, 0.1263]], "relaxed_in": "r²SCAN", "starting_structure": "a calculated one from the Alexandria database"}, "ground_state": {"method": "r²SCAN", "program": "our DFT code", "energy_above_hull_meV_per_atom": 24, "magnetic_order": "antiferromagnetic", "kind_of_order_is_decided_in_this_method": false}, "notes_on_the_results": {"notes": ["The density has maxima away from the nuclei, whose 0.59 electrons per formula unit belong to no atom.", "Some are so faint that a small change of the density could remove them. Zr has +1.05 e with them and about +0.93 without, so its charge is not settled.", "The remaining notes are on the crystal's structure and ground state.", "The magnetic order is undecided, since the lowest states are too close to rank with confidence.", "In its magnetic order, a distortion shifts atoms by up to 0.06 Å, which is averaged out in the structure that is given.", "The moments vanish in a run with spin–orbit coupling, so the magnetic order that is given may exist only without it."]}, "run_times": {"this_property": ["Our DFT code, r²SCAN single point with Bader charges (32 atoms, 128 k-points, spin-polarised): 3.0 min on 16 vCPUs (AMD EPYC)."]}}